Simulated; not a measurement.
{"formula": "SrInAlF6", "space_group": "P312", "property": "spin–orbit splittings at the band edges", "method": {"name": "r²SCAN with spin–orbit coupling", "program": "dft", "known_error": "In our tests on 11 semiconductors with no atom heavier than tellurium, r²SCAN's split-off energies were typically 5% under the measured ones (in Carrier and Wei, arXiv:cond-mat/0403409), while its gaps are usually too narrow, and its spin splittings have had only one test against measurement (Sakano et al., arXiv:1205.3005)."}, "notes": ["The bands, and so the gap, were made self-consistent with spin–orbit coupling, with no atom moved.", "Coordinates of k are in the reciprocal axes of the conventional cell.", "The remaining notes are on the crystal's structure and ground state.", "The gap of a halide in r²SCAN is typically 25 to 35% too narrow, by our tests."], "structure": {"cell": {"a": 5.836, "c": 5.395}, "sites": [["Sr", "1a", 0, 0, 0], ["In", "1d", "1/3", "2/3", 0.5], ["Al", "1e", "2/3", "1/3", 0], ["F", "6l", 0.4063, 0.0798, 0.8085]], "relaxed_in": "r²SCAN", "starting_structure": "a calculated one from the Alexandria database"}, "values": {"r²SCAN_gap_without_the_coupling_eV": 4.33, "r²SCAN_gap_with_the_coupling_eV": 4.31, "valence_top_at": "near k = (0.33, 0.33, 0.17)", "conduction_bottom_at": "near k = (0.48, 0.02, 0)", "valence_spin_splitting_meV": 2, "conduction_spin_splitting_meV": 5, "conduction_spin_splitting_coefficient_α_eV_Å": 0.12}, "ground_state": {"method": "r²SCAN", "program": "dft", "energy_above_hull_meV_per_atom": 128, "magnetic_order": "none"}, "notes_on_the_results": {"notes": ["Without the coupling, neither edge is a threefold level that lies clear of the other bands, so no split-off energy is given.", "Spins at the valence edge: the band's two branches lie 2.2 meV apart. The edge is a valley away from the k-points at which time reversal makes them meet, so it has no linear coefficient.", "Spins at the conduction edge: the band's two branches lie 5.1 meV apart. The edge lies 0.026 Å⁻¹ from M, where time reversal makes them meet, and under 1 meV lower than the band there. Near M they part by 2αk, with a linear coefficient α of 0.12 eV Å roughly along [0 3 −1] and next to nothing across it. The spins keep mostly to one axis, roughly along [0 0 1]. Their component along it makes up 99% of their squared length, with each direction of k weighted by its splitting squared. Rashba's pattern makes up 59% of the spins' squared length, with the same weights."]}, "run_times": {"this_property": ["r²SCAN+SOC single point with band energies (9 atoms, 80 k-points, with a search for the band edges over many further k-points): 13 s on 16 vCPUs (AMD EPYC)."]}}